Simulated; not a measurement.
{"formula": "C15H9BF2O3", "space_group": "P-1", "property": "band gap under pressure", "method": {"name": "r²SCAN+rVV10, from cells of slightly less and more volume with the shape and atoms relaxed, at 0 K", "program": "dft", "known_error": "In our tests of r²SCAN on nine mostly stiff crystals without moments, the gap's dE/d ln V was on average 1.0 eV from the measured one and its dE/dP 7 meV per GPa, though a soft crystal's error per GPa can be many times that."}, "notes": ["Its molecules, chains or layers are only weakly bound to one another, so the modulus, and any slope per GPa, is rough."], "caution": "The crystal's structure or ground state is in some doubt; see the notes after the results.", "values": {"gap_slope_with_pressure_meV_per_GPa": -126, "gap_slope_with_log_volume_eV": 1.54, "least_direct_gap_slope_with_log_volume_eV": 1.38, "hydrostatic_bulk_modulus_GPa": 12.2}, "structure": {"cell": {"a": 6.972, "b": 9.568, "c": 9.647, "alpha": 74.39, "beta": 78.14, "gamma": 71.69}, "sites": [["C", "2i", 0.006, 0.3522, 0.4083], ["C", "2i", 0.0438, 0.1984, 0.4174], ["C", "2i", 0.0721, 0.4438, 0.2818], ["C", "2i", 0.146, 0.1365, 0.2987], ["C", "2i", 0.1744, 0.3824, 0.1609], ["C", "2i", 0.2094, 0.2274, 0.1705], ["C", "2i", 0.2202, 0.8744, 0.95], ["C", "2i", 0.2432, 0.4782, 0.0286], ["C", "2i", 0.2585, 0.731, 0.9246], ["C", "2i", 0.2593, 0.9885, 0.8349], ["C", "2i", 0.334, 0.4402, 0.8977], ["C", "2i", 0.3382, 0.9612, 0.6954], ["C", "2i", 0.3435, 0.7009, 0.7866], ["C", "2i", 0.3844, 0.5499, 0.7768], ["C", "2i", 0.382, 0.8187, 0.671], ["H", "2i", 0.0086, 0.8718, 0.4829], ["H", "2i", 0.0418, 0.5634, 0.2751], ["H", "2i", 0.0788, 0.599, 0.5007], ["H", "2i", 0.1781, 0.0166, 0.3053], ["H", "2i", 0.1621, 0.8927, 0.0587], ["H", "2i", 0.2302, 0.1012, 0.8521], ["H", "2i", 0.29, 0.1787, 0.0788], ["H", "2i", 0.3658, 0.0538, 0.6082], ["H", "2i", 0.4466, 0.793, 0.5656], ["B", "2i", 0.4743, 0.3269, 0.7058], ["O", "2i", 0.2111, 0.623, 0.0382], ["O", "2i", 0.3828, 0.3067, 0.8627], ["O", "2i", 0.4671, 0.494, 0.6637], ["F", "2i", 0.3266, 0.7598, 0.31], ["F", "2i", 0.3565, 0.2978, 0.6248]], "relaxed_in": "r²SCAN+rVV10", "starting_structure": "a measured one from the Crystallography Open Database"}, "ground_state": {"method": "r²SCAN+rVV10", "program": "dft", "energy_above_hull_meV_per_atom": 206, "band_gap_eV": 1.98, "magnetic_order": "none"}, "notes_on_the_results": {"notes": ["With 2% less and more volume (steps of 0.02 in ln V), and the shape and atoms relaxed, the pressure changes by +0.27 and −0.22 GPa, which is a bulk modulus of 12.2 GPa. Each 1% of volume changes a by 0.45%, b by 0.24% and c by 0.40%, and the angles too.", "The r²SCAN+rVV10 gap changes by −34 meV when squeezed and by +28 meV when stretched, so dE/d ln V is 1.54 eV and dE/dP is −126.0 meV per GPa.", "The least direct gap changes by −30 meV when squeezed and by +25 meV when stretched, so its dE/d ln V is 1.38 eV and its dE/dP is −112.6 meV per GPa.", "The remaining notes are on the crystal's structure and ground state.", "Its volume ends 7% smaller than in the measured structure from which it began. The calculation leaves out thermal and zero-point expansion.", "In our tests on crystals of molecules, so narrow a gap in r²SCAN+rVV10 was typically 25 to 40% narrower than HSE06's, which may itself be too narrow."]}, "run_times": {"this_property": ["r²SCAN+rVV10 relaxation in a fixed cell, 11 runs (60 atoms, 72 k-points): from 36 s (6 steps) to 2.9 min (9 steps) on 16 vCPUs, summing to 16 min.", "r²SCAN+rVV10 single point with band energies, 3 runs (60 atoms, 18 k-points): from 22 s (bands at 38 k-points) to 26 s (bands at 66 k-points) on 16 vCPUs (Intel Xeon), summing to 70 s.", "Together these used 4.6 vCPU-hours."]}}